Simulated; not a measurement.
{"subject": "Diffusion of one Pb adatom on Ru(0001)", "series": ["Adatoms on Ru(0001), in which the adatom changes", "Pb adatoms on metals' close-packed faces, in which the substrate's metal changes"], "substrate": "The cell has Ru₆₄ and one adatom, in 10.79 × 10.79 Å at 60°, and is 21.9 Å high. It was cut from the hcp crystal (a = 2.697 Å in r²SCAN+rVV10, and r²SCAN+rVV10's c/a of 1.577), with close-packed rows along x, and its lowest 32 atoms are held. The clean slab was relaxed in each semilocal method, also from one random shake, which found nothing lower by over 0.02 eV. No other reconstruction was tried, whatever the real face does.", "method": {"r²SCAN+rVV10": "Plane-wave PAW in the DFT code, with a cutoff of 450 eV (the middle of a smooth one), 3 × 3 k-points centred on Γ, Gaussian smearing of 0.15 eV extrapolated to zero, and a dipole correction. Sites and saddles were run without spin, unless a test of each found a lower magnetic state. Each site and saddle is converged to 0.03 eV/Å on DFT's own forces, and each saddle's DFT curvature along its path is negative or nearly zero, unless a doubt says otherwise. Forces had an SCF tolerance of 1e-6 eV an atom, which is looser than the default. Each energy had the default, and the program's search for lower electronic states.", "PBEsol": "Converged in the same way at its own lattice constant (-0.2%), with a cutoff of 420 eV. Its points began at r²SCAN+rVV10's, and it had no search of its own for other sites or paths.", "RPBE": "Converged in the same way at its own lattice constant (+1.4%), with a cutoff of 420 eV. Its points began at r²SCAN+rVV10's, and it had no search of its own for other sites or paths.", "search": "The learned potential PET-MAD-S v1.6.0, corrected to this case's 13 r²SCAN+rVV10 points, proposed the structures. From 6 unlike places it found 2 sites and traced 2 paths between sites, and 6 exchanges with one surface atom, of which DFT followed the lowest if it came within about 0.6 eV of the hops. Every energy here is DFT's, but which sites a saddle joins, and the stability of each point in other directions, rest on that corrected potential. An exchange that DFT didn't follow can still end far below the adatom's lowest site.", "left_out": "The energies have no zero-point or thermal part, and no spin–orbit coupling. The cell is neutral, and the surface has no defects but those named."}, "known_errors": ["Against 87 measured barriers on flat faces, mostly of metals, r²SCAN+rVV10's median error is 26% (0.08 eV), more often too high than too low, which misses our mark of 20%. Between cases that share an adatom or a substrate and differ by over 0.1 eV, it has the right order in 169 of 186 pairs, with a mean error of 47% of the mean difference. The measurements have errors too, and those of different laboratories sometimes differ severalfold. On the 67 that all three have, the median errors are 25% in r²SCAN+rVV10, 26% in PBEsol and 19% in RPBE.", "Against 26 measured adsorption energies of metal atoms, nearly all on metals, r²SCAN+rVV10's median error is 26% (0.53 eV; always guessing the measured median gives 15%), and it binds too strongly in 21. That misses our mark of 10%.", "A harder search from other starts, begun on another potential, was made for 24 random cases of this sort. It changed none of 31 barriers by over 0.03 eV, and 2 more had a value in only one of the searches. Rearranged structures are only met by chance, and it met one over 0.1 eV below the usual search's lowest in 1 of those cases. In one its lowest site was 1.6 eV (20%) higher.", "In 15 random cases on flat metals, two more layers with a finer k-mesh and more vacuum changed barriers by a mean of 0.01 eV (2% of their mean size) and at most 0.03 eV, and adsorption energies by a mean of 0.04 eV (1% or less of their mean size) and at most 0.14 eV. In 1 case the larger cell gave no barrier. In one more the two cells' lowest sites were unlike structures, 2.8 eV apart.", "In 11 random cases on flat metals, a wider cell changed barriers by a mean of 0.01 eV (3% of their mean size) and at most 0.07 eV, and adsorption energies by a mean of 0.04 eV (1% of their mean size) and at most 0.11 eV. In one more the two cells' lowest sites were unlike structures, 1.1 eV apart."], "meanings": "An adsorption energy is from the clean slab and the free atom, and is negative where the atom binds. A barrier for hopping is the highest saddle on the lowest route that was found from the adatom's lowest site to a copy of it, less that site's energy. A structure counts as rearranged, and not as a site, if an atom of the slab has left its place, or if the adatom lies over 2 Å below where it would touch the slab from above (by covalent radii).", "doubts": ["Some of these results are doubtful; see the notes after them."], "energies_eV": {"barrier for hopping, in the easiest direction": {"r²SCAN+rVV10": 0.054, "PBEsol": 0.05, "RPBE": 0.034}, "adsorption energy": {"r²SCAN+rVV10": -4.344, "PBEsol": -4.473, "RPBE": -3.585}}, "agreement_between_methods": ["The barrier for hopping spans 0.020 eV among these 3 methods, or 43% of their mean size.", "The adsorption energy spans 0.888 eV among these 3 methods, or 21% of their mean size.", "They agree on the sign of each energy that more than one of them gives."], "rates_per_second": {"about": "At 25, 100, 250 and 400 °C, for crossing one copy of that saddle from the site that its barrier counts from, by transition-state theory with no tunnelling or recrossing. Every method takes r²SCAN+rVV10's prefactors, which treat the adatom alone, on a held slab, as a quantum harmonic oscillator. The prefactors haven't been checked against measurements, and an error of 0.1 eV in a barrier changes a rate 49-fold at 25 °C and 5.6-fold at 400 °C.", "hopping, in the easiest direction": {"prefactor": "7.6e11, 7.6e11, 7.6e11, 7.6e11 (from vibrations of 1.1, 1.1 and 3.1 THz at the site, and 1.4 and 3.3 THz across the saddle)", "note": "The barrier is under 3 kT from 25 °C in r²SCAN+rVV10, PBEsol and RPBE. The motion is then no longer by separate hops, and the rate is only a scale.", "r²SCAN+rVV10": "9.3e10, 1.4e11, 2.3e11, 3.0e11", "PBEsol": "1.1e11, 1.6e11, 2.5e11, 3.2e11", "RPBE": "2.0e11, 2.6e11, 3.6e11, 4.2e11", "fastest_over_slowest": "2.2, 1.9, 1.6, 1.4"}}, "routes_in_r²SCAN+rVV10": {"barrier for hopping, in the easiest direction": "Routes of this height span the whole plane. On the corrected potential one of them has 2 moves, of 1.6 and 1.6 Å, and advances by (1.3, 2.3) Å."}, "sites_and_saddles_in_r²SCAN+rVV10": {"lowest site": {"place": "an hcp hollow (above an atom of the second layer)", "nearest_neighbours_A": "3 Ru at 2.81", "height_over_the_clean_slab's_outermost_atom_A": 2.3, "most_displaced_atom_of_the_slab": "Ru, by 0.07 Å", "adatom's_Bader_charge_e": 0.37, "adatom's_Hirshfeld_moment_muB": 0.0, "change_in_the_work_function_eV": -0.35, "atoms_around_the_adatom_A": "Pb 0.00 0.00 0.00; Ru 1.41 -0.81 -2.29; Ru 0.00 1.63 -2.29; Ru -1.41 -0.81 -2.29; Ru 2.69 1.56 -2.30; Ru 0.00 -3.11 -2.30; Ru -2.70 1.56 -2.30"}, "saddle of the hop": {"energy_over_the_lowest_site_eV": 0.054, "place": "a bridge", "nearest_neighbours_A": "2 Ru at 2.74, 1 Ru at 3.22", "height_over_the_clean_slab's_outermost_atom_A": 2.36, "most_displaced_atom_of_the_slab": "Ru, by 0.05 Å", "adatom's_Bader_charge_e": 0.39, "adatom's_Hirshfeld_moment_muB": 0.0, "change_in_the_work_function_eV": -0.37, "adatom's_rough_share_of_the_motion_along_the_path": 0.99, "atoms_around_the_adatom_A": "Pb 0.00 0.00 0.00; Ru 0.63 -1.26 -2.36; Ru -0.77 1.17 -2.36; Ru 1.92 1.11 -2.34; Ru -2.11 -1.22 -2.34; Ru 3.28 -1.21 -2.36; Ru 0.59 3.45 -2.36"}, "other site 1": {"energy_over_the_lowest_site_eV": 0.023, "place": "an fcc hollow (above no atom of the second layer)", "nearest_neighbours_A": "3 Ru at 2.82", "height_over_the_clean_slab's_outermost_atom_A": 2.36, "most_displaced_atom_of_the_slab": "Ru, by 0.02 Å", "adatom's_Bader_charge_e": 0.38, "adatom's_Hirshfeld_moment_muB": 0.0, "change_in_the_work_function_eV": -0.35, "atoms_around_the_adatom_A": "Pb 0.00 0.00 0.00; Ru 1.36 0.79 -2.34; Ru -1.36 0.78 -2.34; Ru 0.00 -1.58 -2.34; Ru 0.00 3.11 -2.35; Ru 2.69 -1.56 -2.35; Ru -2.69 -1.56 -2.35"}}, "clean_surface": {"work_function_eV": {"r²SCAN+rVV10": 5.15, "PBEsol": 5.18, "RPBE": 4.85}, "top_layer's_d_band_centre_from_the_Fermi_level_eV": {"r²SCAN+rVV10": {"Ru": -1.57}}}, "free_atom": {"moment_muB": {"r²SCAN+rVV10": 2.0, "PBEsol": 2.0, "RPBE": 2.0}, "has_fractional_occupations_in": ["PBEsol"]}, "notes_on_the_results": {"doubts": ["For the saddle of the hop and other site 1, the program warned in r²SCAN+rVV10 that it couldn't rule out a lower magnetic state."]}, "run_times": ["r²SCAN+rVV10 relaxation of a bulk metal in the DFT code (2 atoms): 12 s on 8 vCPUs (AMD EPYC).", "r²SCAN+rVV10 relaxation of a clean slab (64 atoms): 898 s on 16 vCPUs (AMD EPYC).", "search for sites and paths on the learned potential PET-MAD-S v1.6.0 (65 atoms): 195 s on 8 vCPUs (AMD EPYC).", "r²SCAN+rVV10 single points that steer the search in the DFT code, 2 runs (65 atoms): 10 to 15 s each on one H100.", "search for sites and paths on the learned potential PET-MAD-S v1.6.0, corrected to the DFT points so far, 4 runs (65 atoms): 78 to 412 s each on 8 vCPUs (AMD EPYC, Intel Xeon).", "r²SCAN+rVV10 points that settle a minimum, and its search for lower states, in the DFT code, 3 runs (65 atoms): 55 to 70 s each on one H100.", "r²SCAN+rVV10 points that settle a saddle, and its search for lower states, in the DFT code (65 atoms): 65 s on one H100.", "r²SCAN+rVV10 single point of a clean slab, with the search for lower states, in the DFT code (64 atoms): 752 s on 16 vCPUs (AMD EPYC).", "r²SCAN+rVV10 states of a free atom in the DFT code (1 atoms): 122 s on 8 vCPUs (AMD EPYC).", "r²SCAN+rVV10 single points for the adatom's vibrations in the DFT code, 2 runs (65 atoms): 19 to 20 s each on one H100.", "PBEsol relaxation of a bulk metal in the DFT code (2 atoms): 8 s on 8 vCPUs (AMD EPYC).", "PBEsol relaxation of a clean slab, 2 runs (64 atoms): 13 to 207 s each on 16 vCPUs (AMD EPYC).", "PBEsol single point of a clean slab, with the search for lower states, in the DFT code (64 atoms): 151 s on 16 vCPUs (AMD EPYC).", "PBEsol states of a free atom in the DFT code (1 atoms): 67 s on 8 vCPUs (AMD EPYC).", "PBEsol points that settle a minimum, and its search for lower states, in the DFT code, 2 runs (65 atoms): 27 to 43 s each on one H100.", "PBEsol points that settle a saddle, and its search for lower states, in the DFT code (65 atoms): 39 s on one H100.", "RPBE relaxation of a bulk metal in the DFT code (2 atoms): 8 s on 8 vCPUs (AMD EPYC).", "RPBE relaxation of a clean slab, 2 runs (64 atoms): 14 to 187 s each on 16 vCPUs (AMD EPYC).", "RPBE single point of a clean slab, with the search for lower states, in the DFT code (64 atoms): 196 s on 16 vCPUs (AMD EPYC).", "RPBE states of a free atom in the DFT code (1 atoms): 34 s on 8 vCPUs (AMD EPYC).", "RPBE points that settle a minimum, and its search for lower states, in the DFT code, 2 runs (65 atoms): 24 to 34 s each on one H100.", "RPBE points that settle a saddle, and its search for lower states, in the DFT code (65 atoms): 36 s on one H100."]}